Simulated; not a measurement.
{"material": "amorphous SiO₂/largely crystalline HfO₂ with an oxide layer of 75% Nb and 25% Ge", "family": "dipole layers between amorphous silica and largely crystalline hafnia", "design": {"dopant": "Ge", "codopant": "Nb", "share": 75}, "added_cations_1e14_per_cm2": {"Ge": 1.81, "Nb": 5.44}, "method": "Learned potentials made this structure. NEP89 quenched the two films, and PET-MAD relaxed them, and then, with every mass set to 25 u, melted the middle of the stack at 5000 K, held it at 3200 K for 4.5 ps, cooled it to 1400 K in 9 ps and then to 100 K, and relaxed it. r²SCAN at 500 eV (PAW, Γ point, dipole correction) then relaxed it for up to 12 steps, towards 0.12 eV/Å. Atoms tagged 0 stayed where the potentials put them, and those tagged 2 moved as one body. The undoped stacks' and crystalline oxides' values were calculated beforehand in the DFT code, with the same PAW files. A threshold shift is the vacuum step of a blank, which is the same stack with a layer of HfO₂, less this stack's.", "check_against_measurements": "This method missed its check: for six elements, differences between mean shifts were 0.32 V off, where 0.25 was allowed and predicting no change gives 0.44. That supports a large change's direction, and not its size. The other quantities are unchecked. No measured shift was compared for Ge. No measured shift was compared for Nb.", "limits": "There is no silicon channel, gate metal or fixed charge, and the layer was put at the interface by hand. The potentials have no explicit long-range electrostatics. PET-MAD's energies favour large dipoles more than r²SCAN's do, so it probably exaggerates differences between layers. The slab's free faces can set its gap. The melt's height is fixed by an assumed volume for each oxide, which the added thickness mostly repeats.", "note": "This is one small glass. Its step scatters from glass to glass by 0.6 to 1.2 V, depending on the layer, so only the mean of many is a prediction. A state's shares are as the DFT code divides it among the atoms, and another division would give other shares.", "zero_of_the_shifts": "The blank only adds HfO₂ to HfO₂, which should shift nothing, yet its vacuum step lies 0.26 ± 0.05 V from that of the stack with no layer, for an unknown cause. So the zero of these shifts is unsure by about that much, and those from the blank were mostly more negative than the measured ones. This layer's mean shift is negative from the blank and positive from the stack with no layer, so the calculation doesn't show which way it moves a threshold.", "threshold_shift_of_all_cells_V": {"mean": -0.16, "standard_error": 0.061, "cells": 126, "mean_from_the_stack_with_no_layer": 0.1}, "r2SCAN": {"vacuum_step_hafnia_less_silica_eV": -0.513, "slab_gap_eV": 2.532, "highest_filled_state_shares": {"O": 0.95, "Si": 0.0, "Hf": 0.04, "Nb": 0.0, "Ge": 0.0}, "lowest_empty_state_shares": {"O": 0.31, "Si": 0.01, "Hf": 0.03, "Nb": 0.65, "Ge": 0.0}, "threshold_shift_V": -1.189, "largest_force_left_eV_per_angstrom": 0.257, "dopants": {"Ge": {"effective_coordination_number": 3.98, "oxygen_bond_angstrom": 1.756, "share_of_its_oxygens_on_Si": 0.38, "share_of_its_oxygens_on_Hf": 0.5}, "Nb": {"effective_coordination_number": 4.66, "oxygen_bond_angstrom": 1.91, "share_of_its_oxygens_on_Si": 0.2, "share_of_its_oxygens_on_Hf": 0.6}}, "Si_O_Si_bridges": 44, "oxygens_on_one_Si": 8, "O_O_bonds": 0}, "structure_from_the_learned_potentials": {"cell_angstrom": [10.5, 10.5, 29.0], "elements": "O O O O O Si Si Si Si O Si Si O O O O O O O O Si Si O O Si Si O O O O Si O O Si Si O O Si O O Si Si Si Si O Si O O O O O O Si Si O O O Si O O O O O Si O O O O O Si O O Hf O Hf Hf Hf Hf O O O O O O O O O O O Hf O O O O O O O O O O O O O O Hf Hf Hf O O O O O Hf Hf Hf O O O O O Hf Hf Hf Hf Hf Hf O Hf O Hf Hf O O O O O Hf Hf O O Hf O O O O Nb O O O Nb O Nb O O O O Nb O O O O O Ge Nb Ge Nb O O O O O", "tags": "011010011110010011100101011000111100001111111011100001110000000000111001221111211121211221222121121212211212212121211212122122221122111121222112111111111111111111111111111", "positions_angstrom": [[1.5, 6.109, 8.371], [9.92, 2.169, 11.574], [0.308, 10.047, 11.458], [9.453, 1.032, 5.044], [0.314, 7.392, 12.275], [4.208, 8.184, 6.049], [9.647, 2.476, 5.839], [8.458, 6.072, 10.911], [0.969, 8.566, 11.33], [3.972, 9.938, 10.547], [7.561, 4.028, 9.256], [3.072, 6.487, 8.238], [7.533, 4.379, 7.741], [9.303, 4.894, 11.725], [8.498, 3.562, 5.426], [2.8, 2.696, 7.363], [2.285, 1.756, 9.651], [0.972, 3.932, 10.501], [5.176, 8.425, 12.26], [9.347, 2.106, 7.402], [7.524, 4.675, 6.154], [9.948, 3.642, 10.877], [7.769, 8.031, 7.483], [3.511, 4.118, 10.374], [6.704, 9.218, 7.513], [0.222, 7.058, 8.767], [7.576, 7.073, 11.862], [3.265, 4.152, 5.279], [8.193, 6.123, 5.77], [9.105, 8.671, 5.243], [2.319, 3.044, 10.648], [4.73, 2.101, 11.316], [9.199, 0.522, 9.595], [6.288, 2.046, 10.964], [9.963, 10.041, 5.556], [0.976, 9.902, 5.036], [5.645, 8.907, 6.328], [2.952, 1.328, 8.228], [6.427, 0.506, 10.458], [2.294, 2.458, 12.196], [6.018, 7.043, 12.438], [3.883, 9.362, 12.039], [9.596, 0.582, 11.186], [3.732, 5.607, 10.983], [9.498, 6.59, 9.756], [2.338, 2.895, 5.807], [7.182, 2.579, 12.204], [3.653, 6.656, 9.755], [7.259, 5.35, 10.107], [3.351, 7.867, 7.402], [0.69, 3.065, 5.675], [9.98, 10.101, 7.178], [4.397, 5.188, 5.917], [5.2, 10.349, 9.603], [5.872, 9.076, 8.892], [5.123, 5.848, 11.785], [5.934, 4.643, 5.714], [2.359, 10.478, 5.651], [3.961, 5.355, 7.486], [3.424, 9.337, 5.229], [2.252, 0.192, 7.284], [2.692, 1.472, 5.057], [4.458, 0.77, 8.492], [8.807, 7.499, 6.376], [10.143, 7.243, 7.239], [4.354, 6.725, 5.302], [0.906, 8.216, 9.728], [9.06, 3.521, 9.556], [6.487, 2.913, 9.623], [9.003, 0.622, 7.959], [7.481, 0.161, 7.53], [2.45, 8.61, 12.052], [3.866, 4.832, 23.535], [5.016, 3.081, 23.96], [7.111, 8.378, 19.462], [0.769, 1.608, 15.85], [9.56, 4.85, 15.91], [2.908, 7.973, 19.92], [10.266, 3.09, 23.964], [6.752, 10.183, 20.358], [2.367, 4.018, 18.156], [6.278, 10.053, 17.698], [2.574, 3.088, 23.91], [3.763, 6.24, 19.963], [5.337, 4.832, 22.146], [1.492, 3.247, 20.376], [8.118, 3.679, 14.914], [5.336, 8.334, 22.143], [10.263, 10.089, 23.959], [6.832, 3.288, 16.468], [7.821, 10.088, 23.909], [7.863, 8.337, 21.952], [5.338, 1.335, 22.141], [6.096, 6.849, 14.036], [2.572, 10.085, 23.906], [10.116, 1.875, 14.219], [3.857, 0.094, 13.132], [2.616, 1.34, 21.951], [0.18, 5.046, 14.222], [2.614, 8.339, 21.947], [1.118, 6.811, 19.96], [5.014, 10.084, 23.956], [5.011, 6.582, 23.958], [2.529, 2.687, 15.822], [3.406, 2.15, 17.885], [1.202, 10.09, 22.433], [7.785, 1.343, 19.773], [7.865, 4.836, 21.954], [10.262, 6.586, 23.96], [10.239, 3.143, 16.723], [7.82, 6.59, 23.909], [2.869, 8.016, 17.9], [6.455, 3.084, 22.434], [0.166, 10.435, 18.702], [1.205, 3.09, 22.435], [4.837, 8.646, 19.441], [4.304, 2.835, 19.486], [7.866, 1.34, 21.953], [3.614, 0.139, 17.808], [7.824, 3.088, 23.911], [0.397, 3.396, 18.716], [3.864, 8.333, 23.532], [9.115, 8.337, 23.537], [7.786, 4.983, 19.68], [6.451, 6.584, 22.435], [9.118, 4.836, 23.538], [2.57, 6.589, 23.902], [3.87, 1.334, 23.535], [1.364, 1.485, 17.954], [7.958, 0.064, 16.716], [6.453, 10.085, 22.434], [0.086, 8.339, 22.147], [7.449, 9.01, 15.465], [8.634, 9.849, 18.693], [1.36, 9.727, 20.097], [4.562, 2.886, 13.862], [9.118, 1.339, 23.538], [3.19, 4.363, 19.989], [0.088, 1.343, 22.147], [2.615, 4.834, 21.949], [1.2, 6.588, 22.431], [3.96, 8.635, 15.821], [8.532, 6.552, 15.686], [0.086, 4.838, 22.145], [8.542, 0.348, 12.426], [2.072, 8.62, 16.203], [8.791, 7.091, 19.098], [7.371, 1.239, 15.06], [9.914, 0.322, 16.658], [8.358, 1.889, 13.631], [0.438, 8.479, 17.628], [6.89, 7.295, 15.704], [5.491, 4.855, 15.813], [2.886, 5.316, 14.581], [2.503, 5.783, 12.037], [7.515, 1.819, 17.726], [4.669, 9.147, 17.609], [6.991, 3.151, 20.191], [1.744, 10.299, 15.606], [6.64, 6.584, 20.296], [9.628, 4.503, 19.687], [7.738, 4.62, 17.597], [10.477, 6.985, 18.604], [3.936, 3.963, 15.255], [3.812, 1.787, 12.734], [1.362, 6.226, 13.483], [1.387, 7.523, 14.868], [0.144, 5.642, 17.47], [9.751, 1.643, 19.449], [4.917, 2.606, 16.655], [6.266, 7.539, 17.485]]}, "structure_after_r2SCAN": {"cell_angstrom": [10.5, 10.5, 29.0], "elements": "O O O O O Si Si Si Si O Si Si O O O O O O O O Si Si O O Si Si O O O O Si O O Si Si O O Si O O Si Si Si Si O Si O O O O O O Si Si O O O Si O O O O O Si O O O O O Si O O Hf O Hf Hf Hf Hf O O O O O O O O O O O Hf O O O O O O O O O O O O O O Hf Hf Hf O O O O O Hf Hf Hf O O O O O Hf Hf Hf Hf Hf Hf O Hf O Hf Hf O O O O O Hf Hf O O Hf O O O O Nb O O O Nb O Nb O O O O Nb O O O O O Ge Nb Ge Nb O O O O O", "tags": "011010011110010011100101011000111100001111111011100001110000000000111001221111211121211221222121121212211212212121211212122122221122111121222112111111111111111111111111111", "positions_angstrom": [[1.5, 6.109, 8.371], [9.903, 2.086, 11.585], [0.271, 9.968, 11.484], [9.453, 1.032, 5.044], [0.295, 7.281, 12.258], [4.208, 8.184, 6.049], [9.647, 2.476, 5.839], [8.443, 6.015, 10.879], [0.924, 8.488, 11.342], [3.889, 9.906, 10.482], [7.527, 3.971, 9.25], [3.072, 6.487, 8.238], [7.533, 4.379, 7.741], [9.241, 4.826, 11.712], [8.498, 3.562, 5.426], [2.8, 2.696, 7.363], [2.234, 1.712, 9.63], [0.908, 3.876, 10.507], [5.145, 8.348, 12.069], [9.347, 2.106, 7.402], [7.524, 4.675, 6.154], [9.889, 3.556, 10.897], [7.769, 8.031, 7.483], [3.434, 4.068, 10.3], [6.704, 9.218, 7.513], [0.21, 7.03, 8.766], [7.551, 7.038, 11.796], [3.265, 4.152, 5.279], [8.193, 6.123, 5.77], [9.105, 8.671, 5.243], [2.258, 2.995, 10.632], [4.679, 2.096, 11.334], [9.189, 0.481, 9.591], [6.246, 2.003, 11.012], [9.963, 10.041, 5.556], [0.976, 9.902, 5.036], [5.645, 8.907, 6.328], [2.952, 1.328, 8.228], [6.363, 0.463, 10.495], [2.246, 2.391, 12.168], [5.972, 6.967, 12.275], [3.837, 9.276, 11.952], [9.564, 0.512, 11.197], [3.694, 5.537, 10.937], [9.494, 6.516, 9.73], [2.338, 2.895, 5.807], [7.131, 2.454, 12.285], [3.62, 6.642, 9.756], [7.244, 5.313, 10.066], [3.351, 7.867, 7.402], [0.69, 3.065, 5.675], [9.98, 10.101, 7.178], [4.397, 5.188, 5.917], [5.164, 10.322, 9.598], [5.864, 9.064, 8.884], [5.136, 5.732, 11.634], [5.934, 4.643, 5.714], [2.359, 10.478, 5.651], [3.961, 5.355, 7.486], [3.424, 9.337, 5.229], [2.252, 0.192, 7.284], [2.692, 1.472, 5.057], [4.458, 0.77, 8.492], [8.807, 7.499, 6.376], [10.143, 7.243, 7.239], [4.354, 6.725, 5.302], [0.86, 8.191, 9.73], [9.004, 3.428, 9.575], [6.452, 2.871, 9.664], [9.003, 0.622, 7.959], [7.481, 0.161, 7.53], [2.418, 8.517, 12.018], [3.708, 4.693, 23.623], [4.858, 2.942, 24.048], [7.061, 8.308, 19.752], [0.648, 1.44, 15.934], [9.571, 4.678, 15.809], [2.731, 7.852, 20.008], [10.108, 2.951, 24.052], [6.505, 10.122, 20.461], [2.202, 3.831, 18.241], [6.494, 9.167, 17.94], [2.416, 2.949, 23.999], [3.505, 6.08, 19.948], [5.179, 4.693, 22.234], [1.313, 3.109, 20.47], [8.077, 3.372, 15.0], [5.178, 8.195, 22.231], [10.105, 9.95, 24.047], [6.737, 3.101, 16.558], [7.663, 9.949, 23.997], [7.705, 8.198, 22.04], [5.18, 1.196, 22.229], [5.91, 6.74, 13.857], [2.414, 9.946, 23.994], [10.024, 1.647, 14.273], [3.832, -0.021, 13.069], [2.458, 1.201, 22.039], [0.136, 4.847, 14.102], [2.456, 8.2, 22.035], [0.915, 6.746, 19.953], [4.856, 9.945, 24.044], [4.853, 6.443, 24.046], [2.425, 2.507, 15.856], [3.329, 1.933, 17.935], [1.044, 9.951, 22.521], [7.653, 1.199, 19.865], [7.707, 4.697, 22.042], [10.104, 6.448, 24.048], [10.144, 3.007, 16.789], [7.662, 6.452, 23.997], [2.647, 8.247, 18.02], [6.297, 2.945, 22.522], [0.039, 10.292, 18.822], [1.047, 2.952, 22.523], [4.669, 8.434, 19.48], [4.125, 2.624, 19.577], [7.708, 1.201, 22.041], [4.134, 0.097, 17.534], [7.666, 2.949, 23.999], [0.248, 3.239, 18.806], [3.706, 8.194, 23.62], [8.957, 8.198, 23.625], [7.656, 4.856, 19.806], [6.293, 6.445, 22.523], [8.96, 4.698, 23.626], [2.412, 6.45, 23.99], [3.712, 1.195, 23.623], [1.341, 1.217, 17.995], [7.8, -0.267, 16.814], [6.295, 9.946, 22.522], [-0.072, 8.2, 22.235], [7.268, 8.662, 15.543], [8.588, 9.778, 19.07], [1.214, 9.63, 20.239], [4.452, 2.659, 13.942], [8.96, 1.2, 23.626], [3.023, 4.177, 20.056], [-0.07, 1.204, 22.236], [2.457, 4.695, 22.037], [1.042, 6.449, 22.519], [3.619, 8.438, 15.825], [8.227, 6.087, 15.702], [-0.072, 4.699, 22.233], [8.49, 0.233, 12.398], [1.809, 8.48, 16.23], [8.578, 6.968, 19.081], [7.277, 0.875, 15.102], [9.714, 0.192, 16.792], [8.246, 1.654, 13.74], [0.202, 8.366, 17.683], [6.609, 6.942, 15.575], [5.532, 4.65, 15.569], [2.796, 5.186, 14.617], [2.525, 5.707, 12.048], [7.168, 1.434, 17.782], [4.58, 8.777, 17.607], [6.878, 3.008, 20.291], [1.517, 10.127, 15.568], [6.486, 6.441, 20.386], [9.55, 4.524, 19.63], [7.434, 4.338, 17.819], [10.267, 6.832, 18.605], [3.867, 3.821, 15.283], [3.74, 1.676, 12.711], [1.329, 6.089, 13.48], [1.159, 7.32, 14.891], [-0.002, 5.624, 17.34], [9.617, 1.592, 19.452], [4.758, 2.752, 16.817], [5.491, 7.032, 17.046]]}, "run_times": ["melt and quench of 2 cells with the learned potential PET-MAD, 64 runs (171 atoms): 3,231 to 6,951 s each on 4 vCPUs (AMD EPYC).", "r²SCAN relaxation, 127 runs (171 atoms): 97 to 907 s each on 16 vCPUs (AMD EPYC, Intel Xeon).", "HSE06 single point, 4 runs (171 atoms): 388 to 1,281 s each on 16 vCPUs (AMD EPYC, Intel Xeon)."]}